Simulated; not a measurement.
{"formula": "Cu2(OH)3Cl", "space_group": "P2_1/c", "property": "refractive index and optical absorption", "method": {"name": "r²SCAN by independent particles, moved to HSE06's gap, without excitons, local fields, phonons or spin–orbit coupling", "program": "dft", "known_error": "We have no test on magnets, and in our tests on 54 other crystals with direct gaps over 1.2 eV, it missed the refractive index measured below the gap by 3% on average."}, "notes": ["The onsets share the error of HSE06's gap. In our tests on nine magnetic oxides of copper, HSE06's gap was always wider than the measured one, by 1.4 eV on average.", "Coordinates of k are in the reciprocal axes of the conventional cell.", "The remaining notes are on the crystal's structure and ground state.", "r²SCAN can choose the wrong magnetic order, or give one to a crystal that really has none."], "caution": "Some of these results are doubtful; see the notes after them.", "values": {"refractive_index_at_long_wavelengths": 1.82, "electronic_permittivity": 3.32, "refractive_index_at_589_nm": 1.87, "refractive_index_at_589_nm_by_polarisation": {"at 29° from c": 1.82, "along b": 1.88, "at 56° from a": 1.9}, "birefringence_at_long_wavelengths": 0.069, "birefringence_at_589_nm": 0.085, "abbe_number": 24, "onset_of_direct_absorption_at_1_per_μm_eV": 3.88, "onset_above_band_gap_eV": 0.04, "onset_of_direct_absorption_at_10_per_μm_eV": 4.22, "direct_absorption_at_589_nm_per_μm": 0, "efficiency_of_an_ideal_solar_cell_0.5_μm_thick_by_direct_absorption_percent": 0.1}, "measured": ["Measured: refractive index 1.842 (clinoatacamite, at 589 nm, middle principal value).", "Measured: refractive index 1.848 (clinoatacamite, at 589 nm, greatest principal value).", "Measured: refractive index 1.842 (clinoatacamite, at 589 nm, least principal value).", "Measured on Cu2(OH)3Cl (atacamite, Pnma): size of the birefringence 0.049 (at 589 nm, gamma minus alpha).", "Measured on Cu2Cl(OH)3 (atacamite, Pnma): size of the birefringence 0.047 (single crystal, at 589 nm)."], "structure": {"cell": {"a": 6.155, "b": 6.86, "c": 10.025, "beta": 116.94}, "sites": [["Cu", "2a", 0, 0, 0], ["Cu", "2b", 0.5, 0, 0], ["Cu", "4e", 0.0095, 0.2315, 0.2523], ["O", "4e", 0.1414, 0.5222, 0.7239], ["O", "4e", 0.2175, 0.6743, 0.46], ["O", "4e", 0.2658, 0.2104, 0.9478], ["H", "4e", 0.3046, 0.185, 0.5207], ["H", "4e", 0.2665, 0.7124, 0.0272], ["H", "4e", 0.3199, 0.5232, 0.7695], ["Cl", "4e", 0.3115, 0.5083, 0.1877]], "relaxed_in": "r²SCAN", "starting_structure": "a measured one from the Crystallography Open Database"}, "ground_state": {"method": "r²SCAN", "program": "dft", "energy_above_hull_meV_per_atom": 0, "magnetic_order": "antiferromagnetic"}, "notes_on_the_results": {"notes": ["Every transition is moved up by 2.65 eV, which makes the least direct gap 3.87 eV, as in HSE06. The band gap in HSE06 is 3.84 eV, and without phonons nothing is absorbed between the two.", "The transition across r²SCAN's least direct gap, at a point near k = (0.02, 0.5, −0.21), is forbidden or nearly so: its Kane energy 2|p|²/m is under 0.01 eV. No transition at that point up to 3.0 eV higher has a mean Kane energy of 1 eV.", "The polarisations' onsets lie close together: their spread, from where one reaches 1 per μm to where all do, is 0.04 eV.", "Up to 11 eV, the mean ε₂, smoothed by 0.1 eV, has peaks of 2.1 at 4.5 eV and 1.8 at 6.0 eV.", "The shift exceeds the gap that it corrects, so the strength of the absorption near the edge is uncertain. Where that absorption is strong, the index is uncertain too, even at long wavelengths. In a magnet one shift for all transitions is crude, and those within an ion's own shell, which colour many such crystals, are missing.", "The remaining notes are on the crystal's structure and ground state.", "Without a U, the gap in r²SCAN of a compound with moments on an open d shell can be several times too narrow."]}, "run_times": {"this_property": ["HSE06 single point with band energies (36 atoms, 24 k-points, bands at 7 k-points, spin-polarised): 2.1 min on 16 vCPUs (Intel Xeon).", "r²SCAN single point with independent-particle optics (36 atoms, 96 k-points, 24-point k-mesh for the optics, 222 bands, k·p interpolation between the k-points, spin-polarised): 2.9 min on 16 vCPUs (Intel Xeon).", "r²SCAN single point with independent-particle optics (36 atoms, 96 k-points, 1 k-point for the optics, 44 empty bands, spin-polarised): 2.8 min on 16 vCPUs (Intel Xeon).", "Together these used 2.1 vCPU-hours."]}}